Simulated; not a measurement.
{"material": "α-In₂Se₃-type In₂S₃ (fourfold side down) on α-In₂Se₃-type In₂S₃ (fourfold side up), antiparallel, at −4% biaxial strain", "series": ["α-In₂Se₃-type In₂S₃ (fourfold side down) on α-In₂Se₃-type In₂S₃ (fourfold side up), antiparallel: the biaxial strain changes"], "method": "Plane-wave PAW DFT in VASP, with static nuclei and a dipole correction, for a free-standing stack. It's relaxed in r²SCAN+rVV10 at 380 eV and 12×12 k-points, and again in each of rev-vdW-DF2, optB86b-vdW and LDA, on that method's own lattice. The lattice is the lone layer's, with the stated strain (positive is tensile). HSE06-D3(BJ) gives single points on the r²SCAN+rVV10 structures, at 350 eV and 6×6 k-points. Levels are generalised Kohn–Sham ones, on the mesh and the lines of symmetry, or for HSE06 on its mesh and at the main method's edges and valleys. Spin–orbit coupling is left out unless it's named, and starts with spin were tried in r²SCAN+rVV10. Each layer's type of structure is assumed, and it may never have been made in that form. The whole upper layer is shifted along the cell's long diagonal, and at each shift only its mean place in the plane is held. Each stacking keeps its symmetry, which in the hollows is threefold. Barriers and stresses are read from a Fourier series through those energies and slopes. Real bilayers switch by moving their walls, so the barrier gives no coercive field. The FFT grids are set by hand, so that compared runs share them, and VASP warns wherever one is under its accurate size.", "definitions": "In the eclipsed stacking the facing anions lie over each other, and the hollow ones are a third and two thirds of the cell's long diagonal from it. A stacking's letters are its planes' sites from the bottom, with capitals for the anions and a space between layers. Two layers are parallel if the sites run the same way from the first plane of each to its second. The binding energy is against the layers alone on the same lattice, per area of one interface, and a spacing is between the facing planes of atoms. The potential's step is the electrostatic potential in the vacuum above less that below, and so is positive where the dipole points up. An electron's vacuum level is that much higher below than above. The polarisation is the dipole per area, which is ε₀ times the step. The moved electrons are those that cross the middle of a gap as the layers are put together.", "known_errors": ["Against measurements, r²SCAN+rVV10's mean absolute error, as a share of their mean, is 16% for the steps of BN's and four dichalcogenides' parallel stacks of 2 to 6 layers (chiefly Wang et al., arXiv:2108.07659, and Cao et al., arXiv:2407.20303; 14 values, mostly too low; 18% in changes between like cases, with 13 of 16 the right way; mark met); 2.8% for a BN bilayer's steps up to 1.7 GPa (arXiv:2609.30491; 5 values, mostly too high; 13% in changes between like cases, with 10 of 10 the right way; mark met); 6% for the splittings at K between the layers of WSe₂ (2 values; 36% in changes between like cases, with 1 of 1 the right way; mark met); 7% for bilayers' shear modes (10 values, mostly too low; 29% in changes between like cases, with 4 of 4 the right way; mark met); 6% for their breathing modes (7 values, mostly too low; 48% in changes between like cases, with 5 of 5 the right way; mark met); 51% for a shear wall's width in WS₂ (Weston et al., arXiv:1911.12664, who don't define it; 1 value, too high; mark missed); 0.3% for hexagonal layers' lattice constants, against their bulk crystals' (11 values, mostly too high; 2.2% in changes between like cases, with 53 of 53 the right way; mark met); 1.6% for the distances between layers' middles, against their bulk crystals' (13 values, mostly too high; 3.4% in changes between like cases, with 67 of 67 the right way; mark met). The marks are our own, and were set beforehand.", "Barriers and binding energies weren't checked against measurements. In an early sample of these bilayers, the bridge's energy differs from the RPA's by 6% (40 cases, and 30% at worst) in r²SCAN+rVV10, and by 77% (40 cases, mostly above, and 124% at worst) in HSE06-D3(BJ). Neither the RPA nor HSE06-D3(BJ) has its own spacings, on which that energy depends steeply.", "The LDA has no long-range dispersion. Its binding energies in an early sample of bilayers differ from r²SCAN+rVV10's by 34% (144 cases, mostly below, and 50% at worst).", "In an early sample, Quantum ESPRESSO differs from VASP by 7% (47 cases, mostly below, and at worst −9.9 against +1.9 mV) in the step, and 11% (56 cases, mostly below, and 18% at worst) in the bridge's energy. Each such percentage is the sum of the differences' sizes over the sum of the values'. A later case can differ by more than the sample's worst.", "A Janus layer's own step differs between the codes through Quantum ESPRESSO's potentials, which were made for PBE. In one MoSSe layer its step is 11% under VASP's with PseudoDojo's and 5% over with SG15's, while harder potentials move VASP's by under 2%.", "Band edges and gaps weren't checked against measurements. These methods' gaps, HSE06's included, are usually under a free layer's quasiparticle gap.", "Sliding needn't be the easiest way out of a hollow, since a layer of this type can also change into its β form. "], "doubts": ["Some of these results are doubtful; see the notes after them."], "layers_from_the_bottom": [{"layer": "α-In₂Se₃-type In₂S₃ (fourfold side up)", "structure": "of α-In₂Se₃'s type", "r²SCAN+rVV10": {"own_lattice_constant_A": 3.868, "strain_percent": -4.0, "size_of_its_own_step_V": 1.691}}, {"layer": "α-In₂Se₃-type In₂S₃ (fourfold side down)", "structure": "of α-In₂Se₃'s type", "r²SCAN+rVV10": {"own_lattice_constant_A": 3.868, "strain_percent": -4.0, "size_of_its_own_step_V": 1.691}}], "symmetry": "The two hollow stackings are each other's mirror images, with the same energy and opposite dipoles. So only the first is listed, and the bridge and the eclipsed stacking have no vertical dipole.", "lattice_constant_A": {"r²SCAN+rVV10": 3.713, "rev-vdW-DF2": 3.735, "optB86b-vdW": 3.727, "LDA": 3.672}, "binding_energy_in_the_lower_hollow_meV_per_A2": {"r²SCAN+rVV10": 15.8, "LDA": 8.88}, "stackings": {"first hollow": {"sites": "AcBbA BcCaB", "spacing_A": {"r²SCAN+rVV10": 3.088, "rev-vdW-DF2": 3.017, "optB86b-vdW": 3.012, "LDA": 2.89}, "potential's_step_mV": {"r²SCAN+rVV10": 2.4, "rev-vdW-DF2": -5.3, "optB86b-vdW": -4.7, "LDA": -8.0, "HSE06-D3(BJ)": 3.4}, "upward_force_left_on_the_upper_layer_eV_per_A_per_cell": {"HSE06-D3(BJ)": -0.079}, "electrons_moved_up_1e12_per_cm2": {"r²SCAN+rVV10": [0.19]}, "rise_of_the_mean_potential_at_the_atoms_between_the_layers_mV": {"r²SCAN+rVV10": 1.9, "rev-vdW-DF2": -5.6, "rev-vdW-DF2 with spin–orbit coupling": -5.7, "optB86b-vdW": -5.2, "LDA": -9.9, "HSE06": 3.3}, "shear_mode_of_rigid_layers_per_cm": {"r²SCAN+rVV10": 13.1, "rev-vdW-DF2": 13.1, "optB86b-vdW": 13.3, "LDA": 13.8}, "breathing_mode_of_rigid_layers_per_cm": {"r²SCAN+rVV10": 24.8, "rev-vdW-DF2": 24.8, "optB86b-vdW": 25.2, "LDA": 25.3}, "gap_eV": {"r²SCAN+rVV10": 1.361, "rev-vdW-DF2": 0.875, "rev-vdW-DF2 with spin–orbit coupling": 0.847, "optB86b-vdW": 0.899, "LDA": 0.861, "HSE06": 1.837}, "valence_and_conduction_edges_against_the_vacuum_above_eV": {"r²SCAN+rVV10": [-7.119, -5.757], "rev-vdW-DF2": [-6.933, -6.058], "rev-vdW-DF2 with spin–orbit coupling": [-6.901, -6.054], "optB86b-vdW": [-6.888, -5.989], "LDA": [-6.859, -5.998], "HSE06": [-7.457, -5.62]}, "their_places": {"r²SCAN+rVV10": ["Γ, with 100% and 0% on the layers from the bottom", "Γ, with 49% and 51% on the layers from the bottom"], "rev-vdW-DF2 with spin–orbit coupling": ["Γ, with 0% and 100% on the layers from the bottom", "Γ, with 50% and 50% on the layers from the bottom"], "HSE06": ["Γ, with 100% and 0% on the layers from the bottom", "Γ, with 49% and 51% on the layers from the bottom"]}}, "bridge": {"sites": "midway between the hollows", "energy_over_the_first_hollow_meV_per_cell": {"r²SCAN+rVV10": 15.07, "LDA": 14.93, "HSE06-D3(BJ)": 21.78}, "spacing_A": {"r²SCAN+rVV10": 3.2, "LDA": 3.021}, "upward_force_left_on_the_upper_layer_eV_per_A_per_cell": {"HSE06-D3(BJ)": -0.079}}, "eclipsed": {"sites": "AcBbA AbBcA", "energy_over_the_first_hollow_meV_per_cell": {"r²SCAN+rVV10": 72.19, "optB86b-vdW": 74.69, "LDA": 60.49, "HSE06-D3(BJ)": 108.88}, "spacing_A": {"r²SCAN+rVV10": 3.738, "rev-vdW-DF2": 3.665, "optB86b-vdW": 3.652, "LDA": 3.613}, "upward_force_left_on_the_upper_layer_eV_per_A_per_cell": {"HSE06-D3(BJ)": -0.073}}}, "sliding_between_the_hollows": {"change_in_the_step_from_the_first_to_the_second_mV": {"r²SCAN+rVV10": -4.8, "rev-vdW-DF2": 10.6, "optB86b-vdW": 9.3, "LDA": 16.1, "HSE06-D3(BJ)": -6.9}, "half_the_change_in_polarisation_pC_per_m": {"r²SCAN+rVV10": 0.021, "rev-vdW-DF2": 0.047, "optB86b-vdW": 0.041, "LDA": 0.071, "HSE06-D3(BJ)": 0.03}, "methods_agree_on_that_change's_sign": "no", "barrier_from_the_lower_hollow_meV_per_cell": {"r²SCAN+rVV10": 15.07, "LDA": 14.93}, "barrier_from_the_lower_hollow_meV_per_A2": {"r²SCAN+rVV10": 1.262, "LDA": 1.279}, "largest_shear_stress_out_of_the_lower_hollow_MPa": {"r²SCAN+rVV10": 288.0, "LDA": 305.0}}, "lone_wall_between_opposite_domains": {"model": "These are worked out from each method's sliding curve and the layer's stiffness, by the continuum Frenkel–Kontorova model of two flat sheets that share the strain, and not from a cell with a wall in it. A shear wall runs along the slip, and a tensile one across it. The width is the slip over its steepest gradient.", "layer's_C11_and_C12_N_per_m": {"r²SCAN+rVV10": [109.4, 47.2], "rev-vdW-DF2": [96.2, 42.9], "LDA": [104.7, 46.0]}, "shear_wall's_energy_eV_per_nm": {"r²SCAN+rVV10": 0.662, "rev-vdW-DF2": 0.606, "LDA": 0.657}, "shear_wall's_width_nm": {"r²SCAN+rVV10": 4.2, "rev-vdW-DF2": 3.93, "LDA": 4.01}, "tensile_wall's_energy_eV_per_nm": {"r²SCAN+rVV10": 1.242, "rev-vdW-DF2": 1.153, "LDA": 1.242}, "tensile_wall's_width_nm": {"r²SCAN+rVV10": 7.88, "rev-vdW-DF2": 7.47, "LDA": 7.58}}, "r²SCAN+rVV10_along_the_long_diagonal": {"shift_from_the_eclipsed_stacking_A": [0.0, 2.144, 2.68, 3.215], "energy_meV_per_cell": [72.19, 0.0, 6.81, 15.07], "spacing_A": [3.738, 3.088, 3.115, 3.2], "potential's_step_mV": [0.0, 2.4, 16.5, 0.0]}, "r²SCAN+rVV10_structure_in_the_first_hollow": {"cell_A": [[3.2155, -1.8565, 0.0], [3.2155, 1.8565, 0.0], [0.0, 0.0, 31.0]], "fractional_positions": {"S": "0.0000 0.0000 0.2382; 0.3333 0.3333 0.3335; 0.0000 0.0000 0.4502; 0.3333 0.3333 0.5498; 0.6667 0.6667 0.6665; 0.3333 0.3333 0.7617", "In": "0.6667 0.6667 0.2796; 0.3333 0.3333 0.4102; 0.6667 0.6667 0.5898; 0.0000 0.0000 0.7204"}}, "notes_on_the_results": {"doubts": ["A layer's own planes slip into another stacking at these shifts from the eclipsed one, with these energies a cell over the first hollow: in r²SCAN+rVV10 at 1.1 Å (−148 meV); in rev-vdW-DF2 at 1.1 Å (−145 meV); in optB86b-vdW at 1.1 Å (−161 meV) and 2.7 Å (−311 meV); in LDA at 1.1 Å (−170 meV). Holding its mean place shears it, which can set that off. Those points are left out below, and where one lies between the hollows no barrier, stress or wall is given. In the hollows the layers may keep their form only by symmetry."]}, "run_times": ["r²SCAN+rVV10 relaxation in VASP, 4 runs (5 atoms): 147 to 302 s each on 8 vCPUs (AMD EPYC, Intel Xeon).", "r²SCAN+rVV10 relaxation in VASP, 12 runs (5 to 10 atoms): 444 to 2,172 s each on 16 vCPUs (AMD EPYC, Intel Xeon).", "r²SCAN+rVV10 single point and bands in VASP (10 atoms): 256 s on 16 vCPUs (Intel Xeon).", "r²SCAN+rVV10 single points in VASP (10 atoms): 777 s on 16 vCPUs (AMD EPYC).", "rev-vdW-DF2 relaxation in VASP, 7 runs (5 to 10 atoms): 86 to 409 s each on 8 vCPUs (AMD EPYC).", "rev-vdW-DF2 relaxation in VASP, 4 runs (10 atoms): 517 to 1,842 s each on 16 vCPUs (AMD EPYC).", "rev-vdW-DF2 single point and bands in VASP (10 atoms): 133 s on 16 vCPUs (Intel Xeon).", "rev-vdW-DF2 single point and bands with spin–orbit coupling in VASP (10 atoms): 879 s on 32 vCPUs (Intel Xeon).", "rev-vdW-DF2 single points in VASP (10 atoms): 621 s on 8 vCPUs (Intel Xeon).", "optB86b-vdW relaxation in VASP, 7 runs (5 to 10 atoms): 45 to 478 s each on 8 vCPUs (AMD EPYC, Intel Xeon).", "optB86b-vdW relaxation in VASP, 7 runs (10 atoms): 427 to 1,847 s each on 16 vCPUs (AMD EPYC).", "optB86b-vdW single point and bands in VASP (10 atoms): 106 s on 16 vCPUs (AMD EPYC).", "optB86b-vdW single points in VASP (10 atoms): 761 s on 8 vCPUs (AMD EPYC).", "LDA relaxation in VASP, 7 runs (5 to 10 atoms): 47 to 226 s each on 8 vCPUs (AMD EPYC, Intel Xeon).", "LDA relaxation in VASP, 4 runs (10 atoms): 335 to 1,825 s each on 16 vCPUs (AMD EPYC, Intel Xeon).", "LDA single point and bands in VASP (10 atoms): 100 s on 16 vCPUs (Intel Xeon).", "LDA single points in VASP (10 atoms): 350 s on 8 vCPUs (AMD EPYC).", "HSE06-D3(BJ) single point in VASP, 3 runs (10 atoms): 1,266 to 3,046 s each on 32 vCPUs (AMD EPYC).", "r²SCAN+rVV10 single points with spin in VASP (10 atoms): 831 s on 16 vCPUs (Intel Xeon).", "r²SCAN+rVV10 single points of the layers, together and alone, in VASP (10 atoms): 369 s on 16 vCPUs (AMD EPYC)."]}